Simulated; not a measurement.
{"formula": "Fe", "space_group": "Im-3m", "property": "relaxed structure and ground state", "method": {"name": "rVV10", "program": "VASP 6.6.1", "in_general": "The crystal is relaxed with density functional theory in VASP, a plane-wave PAW code, using rVV10, a nonlocal van der Waals functional, with spin. DFT starts from a learned potential's guess (PET-MAD or PET-OMat) where that lies near the starting structure, and from the starting structure too where the guess goes far. A few collinear magnetic orders are tried wherever a moment survives, and the relaxation keeps the starting symmetry unless such an order lowers it. All this is at 0 K, for perfectly ordered crystals, without zero-point energy, spin–orbit coupling or a Hubbard U. VASP gives the energies, forces and stresses, and our own optimiser moves the atoms and the cell, with the stress corrected for the finite cutoff.", "caveats": ["This functional's exchange is a GGA's, which makes a magnetic insulator's gap far too narrow, or closes it. In our test rev-vdW-DF2 gave NiCl₂ 1.0 eV, where HSE06 gave 4.2."]}, "notes": ["This functional's exchange is a GGA's, which makes a magnetic insulator's gap far too narrow, or closes it. In our test rev-vdW-DF2 gave NiCl₂ 1.0 eV, where HSE06 gave 4.2."], "values": {"volume_Å3_per_atom": 11.46, "density_g_per_cm3": 8.09, "formation_energy_eV_per_atom": 0.0, "band_gap_eV": 0.0, "magnetic_order": "ferromagnetic", "net_spin_moment_μB_per_formula_unit": 2.12, "largest_atomic_spin_moment_μB": 2.18}, "structure": {"cell": {"a": 2.84}, "sites": [["Fe", "2a", 0, 0, 0]], "relaxed_in": "rVV10", "starting_structure": "a measured one from the Crystallography Open Database", "before_relaxation": {"space_group": "Im-3m", "cell": {"a": 2.865}, "sites": [["Fe", "2a", 0, 0, 0]]}}, "measured": ["Measured at 298 K: a = 2.865 Å (Zhang and Guyot, Physics and Chemistry of Minerals, 1999; COD 9006587). The relaxed volume is 2.6% smaller."], "notes_on_the_results": {"notes": ["Relaxed Fe: space group Im-3m, 1 atom in the primitive cell, 11.46 Å³ per atom, 8.09 g/cm³", "Neighbours: Fe has 14 Fe (8 at 2.46 and 6 at 2.84 Å).", "Formation energy: 0.000 eV per atom, from ferromagnetic bcc Fe (space group Im-3m).", "Magnetism: ferromagnetic, with a net moment of 2.12 μB per formula unit (μ₀M = 2.160 T). The moments within atomic spheres, whose radii are about 0.4 of each atom's shortest bond and so grow with it, are Fe 2.18 μB.", "This is the lowest state found from nine collinear starts. On the structure relaxed from parallel spins, rougher runs with fewer k-points give the states these energies in meV per Fe, by the share of Fe–Fe pairs that are opposed: parallel, 0; 1/4 at 2.46 Å and 1/3 at 2.84 Å, +82; half at 2.46 Å and all at 2.84 Å, +166; half at 2.46 Å and 1/3 at 2.84 Å, +173; all at 2.46 Å and none at 2.84 Å (1.3 μB on Fe), +411. With each relaxed and with the full k-points, the best other state lies 66 meV per Fe higher. The best other state turns over less often than the simplest orders do, as with two layers up and two down, or unevenly, as with one spin in four. The lowest of those simplest orders lies at +195 meV per Fe in the rougher runs. The list leaves out further states, from +195 up.", "Band gap (rVV10): none, so it is a metal. The density of states at the Fermi level, averaged over about 0.1 eV, is 1.00 per eV per atom. Its spin polarisation is 49%, in favour of the majority spin."]}, "run_times": {"this_calculation": ["VASP, rVV10 single point, 12 runs (light settings): from 9 s (1 atom, 15×15×15 k-mesh) to 77 s (4 atoms, 1,024 k-points, spin-polarised) on 16 vCPUs, summing to 6.2 min.", "The learned potential PET-OMat, finite-difference Hessian to precondition DFT's relaxation, 8 runs: from 7 s to 11 s (both of those: 4 atoms) on 4 vCPUs (AMD EPYC), summing to 76 s.", "VASP, rVV10 relaxation, 8 runs (spin-polarised): from 73 s (1 atom, 16×16×16 k-mesh, 3 steps) to 10 min (4 atoms, 2,592 k-points, 4 steps) on 16 vCPUs, summing to 30 min.", "VASP, rVV10 single point with band energies (1 atom, 22×22×22 k-mesh, bands at 298 k-points, spin-polarised): 30 s on 16 vCPUs (Intel Xeon).", "Together these used 9.9 vCPU-hours."]}}